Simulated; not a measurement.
{"formula": "Mg2Rh4Zn3", "space_group": "C2/m", "property": "optical response and colour of a metal", "method": {"name": "r²SCAN", "program": "dft", "known_error": "In our tests on 21 metals, its reflectance near 633 nm missed the measured one by 4 percentage points in the median, but by 19 to 28 in copper, TiN and AuAl₂, and in an earlier test by 38 in VN."}, "notes": ["The spectrum is that of independent particles, without local fields or spin–orbit coupling. The free electrons' damping isn't calculated, but taken as 0.1 eV. The transitions between bands are smeared by 0.1 eV, and their lifetimes, which would smooth peaks and dips, are left out.", "A reflectance is a flat surface's at normal incidence, and the colour is that of its mirror reflection in daylight. They and ε are means over polarisations. The film is free-standing and has that mean ε, and the sunlight is AM1.5G. The sphere is far smaller than the wavelength, and a value for a range is a mean over photon energy.", "The lowest plasmon is taken as the first energy at which ε₁ rises through zero with an ε₂ under 2, or under 5 if that zero is sharp. The strongest peak of energy loss can lie far higher. Over 8 eV ε₁ often grazes zero, so the plasmon can be many eV wide, and another zero could have counted. Its energy hasn't been tested against measurement."], "structure": {"cell": {"a": 7.829, "b": 4.132, "c": 7.952, "beta": 98.35}, "sites": [["Mg", "4i", 0.313, 0, 0.7799], ["Rh", "4i", 0.0301, 0, 0.3442], ["Rh", "4i", 0.3472, 0, 0.1099], ["Zn", "2a", 0, 0, 0], ["Zn", "4i", 0.3498, 0, 0.4321]], "relaxed_in": "r²SCAN", "starting_structure": "a calculated one from the Alexandria database"}, "values": {"unscreened_plasma_energy_of_free_electrons_eV": 4.11, "least_unscreened_plasma_energy_over_polarisations_eV": 3.56, "polarisation_of_plasmon_and_onset": "in the direction in which the crystal conducts best", "lowest_plasmon_eV": 14.88, "interband_onset_eV": null, "reflectance_percent": {"450 nm": 50, "550 nm": 59, "633 nm": 64, "650 nm": 65}, "permittivity_at_633_nm": {"ε1": -9.1, "ε2": 18}, "interband_ε2": {"0.5 eV": 65, "0.75 eV": 58, "1 eV": 41, "1.25 eV": 36, "1.5 eV": 30, "2 eV": 17, "3 eV": 10, "5 eV": 6.0}, "plasmonic_quality_−ε1/ε2_at_633_nm": 0.5, "colour_CIELAB": {"L*": 81, "a*": 2, "b*": 8, "C*": 8}, "sunlight_absorbed_by_an_opaque_piece_percent": 37, "daylight_through_a_10_nm_film_percent": 28, "width_of_hyperbolic_range_eV": 0.0, "absorption_of_a_small_sphere_in_water_um2_per_um3": {"400 to 700 nm": 20, "700 to 1350 nm": 4.3}, "mean_interband_ε2_from_800_to_2500_nm": 45}, "ground_state": {"method": "r²SCAN", "program": "dft", "energy_above_hull_meV_per_atom": 67, "magnetic_order": "none"}, "notes_on_the_results": {"notes": ["The free electrons' plasma energy is 4.11 eV (4.6 along a, 4.1 along b and 3.6 perpendicular to the ab plane). The plasmon is given for light polarised in the direction in which the crystal conducts best. That polarisation's ε₁ first rises through zero at 6.99 eV, but with an ε₂ of 3.4 that is too damped to count as a plasmon. With such a loss a zero counts only if its width is under a fifth of its energy, and this one's width is 3.37 eV. The lowest zero that is sharp, or has little loss, is the plasmon at 14.88 eV.", "For light polarised in the direction in which the crystal conducts best, the ε₂ of the transitions between bands is already over 1 at 0.3 eV, the lowest energy that is looked at, so no onset is given. A clear window, in which it stays under 1 just above the plasmon, is looked for only where the plasmon lies under 5 eV.", "At 633 nm, depending on the polarisation, the reflectance runs from 61 to 66%, a contrast of 5 points.", "The absorption of a small sphere of it in water has no strong, clear peak between 0.5 and 5 eV, but rises to 77 μm² per μm³ by 5 eV. The sphere's plasmon needs ε₁ near −3.5 and a small ε₂.", "From 6.86 eV to 7.43 eV, ε₁ is negative for one polarisation and positive for another, and that is the widest of several such stretches. But to count as hyperbolic it has to be larger in size than ε₂ in both, and no such range is 0.05 eV wide. Within that stretch it comes nearest at 6.95 eV, where ε is −0.24 + 3.8i at 32° from c and 0.21 + 3.4i along b."]}, "run_times": {"this_property": ["r²SCAN single point with independent-particle optics (9 atoms, 540 k-points, 270-point k-mesh for the optics, 123 bands, k·p interpolation between the k-points): 41 s on 16 vCPUs (AMD EPYC)."]}}